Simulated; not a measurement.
{"reaction": "WF5(OH) → WF4(OH) + F", "what": "Loss of F from pentafluoro(hydroxo)tungsten as a radical, in the gas", "ligands": {"OH": "hydroxo"}, "about": "Each species is calculated as one uncharged molecule in vacuum, in its lowest form found, whatever its form in a real solid, liquid or vapour. Molecules are chosen to fill series, and some have never been made.", "series": ["Loss of F from WF5Z as a radical, in the gas", "Loss of F from WFₙ(OH)₆₋ₙ as a radical, in the gas"], "method": {"program": "The DFT code, in Gaussian basis sets, with all electrons and scalar relativity (X2C).", "structures": "Shapes, conformers and spins were searched with the learned potential OrbMol-v2. The lowest few of each spin were then relaxed in PBE0-D3(BJ), which also gave the harmonic vibrations. That used x2c-TZVPPall on C and H, and the energies' basis on other atoms.", "energies": "Single points on those structures, each with a search for lower electronic states, in x2c-TZVPPall (quadruple zeta from K on) with added diffuse functions, and with no counterpoise correction. Open shells are unrestricted, and so is a singlet where that lowers it. Each species has the spin that is lowest in ωB97M-V, which is the main method. ωB97M(2) is a double hybrid. Its second-order term can fail badly for a partly filled d shell, above all in the first row.", "CCSD(T)": "On restricted Hartree–Fock orbitals, in x2c-TZVPPall, plus MP2's change on going to x2c-QZVPPall with added diffuse functions. Hf to Hg instead have cc-pwCVTZ-PP and cc-pwCVQZ-PP, with core potentials. The valence is correlated, with any shells just under it, and the rest is frozen. It isn't extrapolated to a complete basis.", "thermal_terms": "An ideal gas at 1 bar, of rigid rotors with PBE0-D3(BJ)'s unscaled harmonic vibrations. The entropy of modes under about 100 cm⁻¹ is damped by Grimme's formula. Only one conformer counts, so entropies and free energies of floppy molecules are rough. All the methods share these terms, and the spin–orbit shift.", "charges_and_bond_orders": "Intrinsic charges and spin populations come from the DFT code's own form of intrinsic atomic orbitals, and bond orders are Wiberg–Mayer indices in similar orbitals.", "spin_orbit_coupling": "Its shift is that of self-consistent two-component PBE0, in a triple-zeta basis with spin–orbit core potentials on heavy atoms. A light degenerate radical has its first-order lowering instead, and a free F, Cl or Br atom has its hydride's shift plus that lowering (an atom's from the DFT code's built-in PBE atom)."}, "check_against_measurements": "On 30 measured transition metals' bond enthalpies (nearly all to F, Cl or methyl, and none of them to Zr or Hf), ωB97M-V is off by a mean of 18 kJ/mol (4.8%), and passes the marks that were set beforehand. Its changes between like molecules are 23% off, and 47 of the 49 clear ones have the right sign. The other methods' mean errors are PBE0-D3(BJ) 3.7%, r²SCAN-D4 6.2%, ωB97M(2) 5.3%, CCSD(T) 3.8% on 25. CCSD(T)'s leaves out 1 case with a free Cu atom or opposed spins, withheld by a rule made after this check showed that such values can be far off.", "check_of_the_search": "Of 139 random reactions that were searched again, with 2.5 times the effort and other random starts, 0 of 263 species and 2 of 32 saddles came out over 4 kJ/mol lower. The largest fall in a barrier was 41 kJ/mol (13%). The reaction enthalpies moved by a mean of 0.1 kJ/mol (0.04%). That leaves out 1 whose repeat hadn't ended.", "products_less_reactants": {"enthalpy_at_298_K_kJ_per_mol": {"ωB97M-V": 452.0, "PBE0-D3(BJ)": 454.6, "r²SCAN-D4": 494.9, "ωB97M(2)": 461.1, "CCSD(T)": 463.0}, "agreement": "The 5 values agree on its sign. They span 43 kJ/mol, or 10% of ωB97M-V's.", "its_parts_kJ_per_mol": {"ωB97M-V electronic energy": 460.8, "spin–orbit shift": -6.7, "PBE0-D3(BJ) zero-point energy": -5.0, "heating to 298 K": 2.9}, "PBE0-D3(BJ)_entropy_at_298_K_J_per_mol_K": 141, "ωB97M-V_Gibbs_energy_at_1_bar_kJ_per_mol": {"298 K": 410, "500 K": 381, "700 K": 352}, "D3(BJ)_dispersion's_part_of_PBE0's_value_kJ_per_mol": 2.7}, "the_broken_bond_in_PBE0-D3(BJ)": {"ligand": "F", "distances_Å": {"W–F": 1.85}, "bond_order": 0.78, "relaxed_force_constant_N_per_m": 453, "ligand's_intrinsic_charge_e": -0.45, "ligand's_Bader_charge_e": -0.62, "electronic_energy_to_part_the_unrelaxed_fragments_kJ_per_mol": 580, "their_relaxation_afterwards_kJ_per_mol": {"the rest": -116, "the ligand": 0}}, "ceilings_on_the_rate": {"method": "A rough ceiling, as no path was searched: the equilibrium constant, times the rate at which the two products would rejoin if every collision of hard spheres 5 Å across did so, and at most kT/h. A barrier to rejoining, a change of spin or the need to line up makes the real rate lower, perhaps by powers of ten. It's the forward rate alone, in the high-pressure limit, so a small molecule at a reactor's pressure can be far slower, and a surface far faster. The rates aren't checked against measurements, and an error of 10 kJ/mol changes one 8-fold at 300 °C. The methods share their entropies, whose error can be tenfold too, and isn't in the spread.", "200 °C": {"log10_of_the_rate_per_s": {"ωB97M-V": -32.5, "PBE0-D3(BJ)": -32.8, "r²SCAN-D4": -37.3, "ωB97M(2)": -33.5, "CCSD(T)": -33.7}, "spread_across_methods_in_powers_of_ten": 4.7, "in_ωB97M-V": {"set_by": "the products' parting", "ΔH_kJ_per_mol": 452, "log10_of_the_prefactor_of_exp(−ΔH/RT)_per_s": 17.3}}, "300 °C": {"log10_of_the_rate_per_s": {"ωB97M-V": -23.9, "PBE0-D3(BJ)": -24.1, "r²SCAN-D4": -27.8, "ωB97M(2)": -24.7, "CCSD(T)": -24.9}, "spread_across_methods_in_powers_of_ten": 3.9, "in_ωB97M-V": {"set_by": "the products' parting", "ΔH_kJ_per_mol": 451, "log10_of_the_prefactor_of_exp(−ΔH/RT)_per_s": 17.3}}, "400 °C": {"log10_of_the_rate_per_s": {"ωB97M-V": -17.8, "PBE0-D3(BJ)": -18.0, "r²SCAN-D4": -21.1, "ωB97M(2)": -18.5, "CCSD(T)": -18.6}, "spread_across_methods_in_powers_of_ten": 3.3, "in_ωB97M-V": {"set_by": "the products' parting", "ΔH_kJ_per_mol": 451, "log10_of_the_prefactor_of_exp(−ΔH/RT)_per_s": 17.2}}}, "species": [{"species": "WF5(OH)", "name": "pentafluoro(hydroxo)tungsten", "formula": "HF5OW", "spin": "singlet", "starts_relaxed": {"by the learned potential": 24, "by DFT, until clearly higher": 4}, "in_PBE0-D3(BJ)": {"bonds_to_the_centre": [{"ligand": "F", "count": 5, "distances_Å": {"W–F": 1.842}, "bond_order": 0.79, "relaxed_force_constant_N_per_m": 476, "ligand's_intrinsic_charge_e": -0.43}, {"ligand": "OH", "count": 1, "distances_Å": {"W–O": 1.835}, "bond_order": 1.06, "relaxed_force_constant_N_per_m": 411, "ligand's_intrinsic_charge_e": -0.24}], "angles_degrees": {"F–W–F": [86, 87, 89, 91, 94, 174, 180], "F–W–O": [88, 93, 174]}, "centre's_charge_e": {"intrinsic": 2.41, "Bader": 3.52}, "dipole_moment_D": 3.15, "highest_filled_level_eV": -11.39, "orbital_gap_eV": 7.47, "zero_point_energy_kJ_per_mol": 65.9, "entropy_at_298_K_J_per_mol_K": 391, "strongest_harmonic_infrared_bands_[cm⁻¹,km/mol]": [[458, 128], [666, 113], [700, 588], [736, 148], [3932, 364]], "atoms_Å": "W 0.000 0.000 0.000; F -0.664 -0.225 -1.703; F 1.259 -1.327 -0.273; F 1.238 1.152 -0.732; F -1.248 1.320 0.264; F 0.725 0.414 1.642; O -1.094 -1.294 0.704; H -1.094 -2.234 0.886"}}, {"species": "WF4(OH)", "name": "tetrafluoro(hydroxo)tungsten", "formula": "HF4OW", "spin": "doublet", "⟨S²⟩_in_ωB97M-V": 0.752, "starts_relaxed": {"by the learned potential": 24, "by DFT, until clearly higher": 5}, "in_PBE0-D3(BJ)": {"bonds_to_the_centre": [{"ligand": "F", "count": 1, "distances_Å": {"W–F": 1.879}, "bond_order": 0.74, "relaxed_force_constant_N_per_m": 446, "ligand's_intrinsic_charge_e": -0.5}, {"ligand": "F", "count": 2, "distances_Å": {"W–F": 1.823}, "bond_order": 0.84, "relaxed_force_constant_N_per_m": 504, "ligand's_intrinsic_charge_e": -0.43}, {"ligand": "F", "count": 1, "distances_Å": {"W–F": 1.899}, "bond_order": 0.69, "relaxed_force_constant_N_per_m": 407, "ligand's_intrinsic_charge_e": -0.53}, {"ligand": "OH", "count": 1, "distances_Å": {"W–O": 1.849}, "bond_order": 1.1, "relaxed_force_constant_N_per_m": 498, "ligand's_intrinsic_charge_e": -0.28}], "angles_degrees": {"F–W–F": [89, 90, 135, 179], "F–W–O": [85, 96, 113]}, "centre's_charge_e": {"intrinsic": 2.16, "Bader": 3.02}, "centre's_intrinsic_spin_population": 0.86, "dipole_moment_D": 1.28, "highest_filled_level_eV": -6.77, "orbital_gap_eV": 3.38, "zero_point_energy_kJ_per_mol": 60.8, "entropy_at_298_K_J_per_mol_K": 373, "strongest_harmonic_infrared_bands_[cm⁻¹,km/mol]": [[630, 169], [656, 148], [706, 258], [731, 105], [925, 132]], "atoms_Å": "W 0.000 0.000 0.000; F -1.372 1.029 -0.767; F -1.254 -0.978 0.891; F 0.927 1.529 0.355; F 1.383 -1.034 0.791; O 0.534 -0.802 -1.578; H 1.272 -1.421 -1.473"}}, {"species": "F", "name": "fluorine atom", "formula": "F", "smiles": "[F]", "spin": "doublet", "⟨S²⟩_in_ωB97M-V": 0.752}], "run_times": ["search over shapes, conformers and spins, with the learned potential OrbMol-v2, 2 runs (7 to 8 atoms): 35 to 37 s each on 4 vCPUs (AMD EPYC).", "PBE0-D3(BJ) relaxations and vibrations, in the DFT code, 3 runs (1 to 8 atoms): 4 to 2,201 s each on 4 vCPUs (AMD EPYC).", "single points in four functionals, with PBE0's charges and bond orders, in the DFT code, 3 runs (1 to 8 atoms): 3 to 195 s each on 4 vCPUs (AMD EPYC).", "PBE0 single points without and with spin–orbit coupling, in the DFT code, 3 runs (2 to 8 atoms): 3 to 55 s each on 4 vCPUs (AMD EPYC).", "CCSD(T) in a triple-zeta basis, and MP2 in a quadruple-zeta one, in the DFT code, 2 runs (7 to 8 atoms): 73 to 355 s each on 16 vCPUs (AMD EPYC).", "CCSD(T) in a triple-zeta basis, and MP2 in a quadruple-zeta one, in the DFT code (1 atoms): 4 s on 4 vCPUs (AMD EPYC).", "PBE0-D3(BJ) single points of the two unrelaxed fragments, in the DFT code (7 atoms): 27 s on 4 vCPUs (AMD EPYC)."]}